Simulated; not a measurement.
{"formula": "Ho3Ga5O12", "space_group": "Ia-3d", "property": "refractive index and optical absorption", "method": {"name": "r²SCAN by independent particles, moved to HSE06's gap, without excitons, local fields, phonons or spin–orbit coupling", "program": "our DFT code", "known_error": "We have no test with 4f electrons held in the core, and in our tests on 54 other crystals with direct gaps over 1.2 eV, it missed the refractive index measured below the gap by 3% on average."}, "notes": ["The 4f electrons of Ho are held in the core, so every transition from or to them is missing, and the real crystal can absorb light below these onsets.", "The remaining notes are on the crystal's structure and ground state.", "Ho is calculated as trivalent, with its 4f electrons held in the core, so their moment and levels are left out. Its PAW file is pslibrary's, regenerated with an added f projector that was set by agreement with VASP.", "The gap in r²SCAN is usually too narrow, but the 4f levels that are left out, above all Pr's and Tb's, can really lie inside a wide gap, and make the real one narrower still."], "structure": {"cell": {"a": 12.233}, "sites": [["Ho", "24c", 0.125, 0, 0.25], ["Ga", "16a", 0, 0, 0], ["Ga", "24d", 0.375, 0, 0.25], ["O", "96h", 0.0272, 0.0561, 0.6501]], "relaxed_in": "r²SCAN", "starting_structure": "a measured one from the Crystallography Open Database"}, "values": {"refractive_index_at_long_wavelengths": 1.89, "electronic_permittivity": 3.58, "refractive_index_at_589_nm": 1.92, "abbe_number": 49, "onset_of_direct_absorption_at_1_per_μm_eV": 5.32, "onset_above_band_gap_eV": 0.0, "onset_of_direct_absorption_at_10_per_μm_eV": 6.07, "direct_absorption_at_589_nm_per_μm": 0, "efficiency_of_an_ideal_solar_cell_0.5_μm_thick_by_direct_absorption_percent": 0.0}, "ground_state": {"method": "r²SCAN", "program": "our DFT code", "energy_above_hull_meV_per_atom": 0, "magnetic_order_without_4f_moments": "none"}, "notes_on_the_results": {"notes": ["Every transition is moved up by 1.08 eV, which makes the least direct gap 5.31 eV, as in HSE06. That is also its band gap.", "The transition across r²SCAN's least direct gap, at Γ, is allowed: its Kane energy 2|p|²/m is 7.45 eV, as a mean over polarisations. That is summed over the 6 transitions within about 0.03 eV of the lowest.", "Up to 12 eV, the mean ε₂, smoothed by 0.1 eV, has peaks of 5.2 at 9.0 eV and 5.5 at 10.8 eV.", "The onsets share the error of HSE06's gap. In our tests on crystals other than halides to which it gave 4 to 6 eV, HSE06 missed 14 measured band gaps by 0.4 eV on average, nearly always too narrow, and 28 edges of absorption by as much, either way."]}, "run_times": {"this_property": ["Our DFT code, HSE06 single point with band energies (80 atoms, 2×2×2 k-mesh, bands at 1 k-point): 9.3 min on 32 vCPUs (Intel Xeon).", "Our DFT code, r²SCAN single point with independent-particle optics (80 atoms, 3×3×3 k-mesh, 609 bands, k·p interpolation between the k-points): 77 s on 16 vCPUs (AMD EPYC).", "Our DFT code, r²SCAN single point with independent-particle optics (80 atoms, 3×3×3 k-mesh, 1 k-point for the optics, 186 empty bands): 43 s on 16 vCPUs (AMD EPYC).", "Together these used 5.5 vCPU-hours."]}}